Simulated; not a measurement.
{"formula": "ZrIr5P", "space_group": "P4/mmm", "property": "plasma frequency and Fermi velocity", "method": {"name": "r²SCAN", "program": "The DFT code and BoltzTraP2 26.3.1", "known_error": "In our tests on 28 metals, its plasma frequencies missed the measured ones by 13% in the median and were mostly too high, most of all in the magnets Fe and FeSn, at 1.7 and 2.6 times the measured."}, "notes": ["BoltzTraP2 interpolated the bands from 192 irreducible k-points. The sums over the Fermi surface are at 300 K, without spin–orbit coupling. The plasma frequency is Drude's, unscreened. All electrons are taken to have one mean free path λ, which isn't calculated. Correlations that make electrons heavier are left out."], "values": {"plasma_frequency_eV": 4.93, "rms_fermi_velocity_1e5_m_per_s": 5.73, "resistivity_times_mean_free_path_1e-16_ohm_m2": 12.7, "lowest_plasma_frequency_eV": 4.48, "highest_plasma_frequency_eV": 5.13, "resistivity_times_mean_free_path_along_best_axis_1e-16_ohm_m2": 12.2, "resistivity_times_mean_free_path_along_worst_axis_1e-16_ohm_m2": 13.8}, "structure": {"cell": {"a": 3.955, "c": 6.723}, "sites": [["Zr", "1a", 0, 0, 0], ["Ir", "1c", 0.5, 0.5, 0], ["Ir", "4i", 0, 0.5, 0.2948], ["P", "1d", 0.5, 0.5, 0.5]], "relaxed_in": "r²SCAN", "starting_structure": "a calculated one from the Alexandria database"}, "ground_state": {"method": "r²SCAN", "program": "dft", "energy_above_hull_meV_per_atom": 1, "magnetic_order": "none"}, "notes_on_the_results": {"notes": ["The plasma frequency is 5.13 eV in the ab plane and 4.48 along c, with a root mean square of 4.93. On their own k-mesh, these sums have 0.42 states per eV and atom at the Fermi level.", "The resistivity times λ is 12.2 × 10⁻¹⁶ Ω m² in the ab plane and 13.8 along c, with a harmonic mean of 12.7."]}, "run_times": {"this_property": ["r²SCAN single point with band energies, 2 runs (7 atoms, 392 k-points): 13 s (bands at 192 k-points) and 14 s (bands at 84 k-points) on 4 vCPUs (AMD EPYC).", "r²SCAN single point with band energies (7 atoms, 392 k-points, bands at 320 k-points): 8 s on 16 vCPUs (AMD EPYC).", "BoltzTraP2, band interpolation and Boltzmann transport, 2 runs (7 atoms, 8 bands): 10 s (84 irreducible k-points) and 11 s (192 irreducible k-points) on 4 vCPUs (AMD EPYC).", "Together these used 5.3 vCPU-minutes."]}}